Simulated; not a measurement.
{"series": "Hyperfine couplings: pairs of H in oxygen vacancies in amorphous Ga₂O₃", "what_changes": "the site", "about": "These values are gathered from the members' own records, and the series may have further members that aren't given here. A pair of members is compared in the methods that have both. The methods disagree on it if two put it in opposite orders, each by more than any stated margin, and it's otherwise too close to tell if one is within that margin. Signs are counted likewise. A percentage is null where the mean size is within the margin. Agreement between methods doesn't show that they're right.", "quantities": [{"quantity": "the standard deviation of the whole ESR pattern at charge +1 (with one electron trapped on metals), in mT", "methods_and_checks": ["Plane-wave PAW DFT in VASP 6.6.1, with the potentials In_d, Ga_d_GW, Zn, O and H, at 450 eV, in a periodic amorphous cell of about 72 metal atoms, made self-consistent at the one k-point (¼, ¼, ¼). Each run begins with a rough one in PBEsol, which in a charged cell gives a BRMIX warning, as it starts from neutral atoms. Every run is a single point at a structure that r²SCAN relaxed in our DFT code, in a cell that a learned potential had quenched. A defect's structure is a minimum from a search about one site. It needn't be the lowest there, nor its charge the stable one. The cell has one defect for about 100 O, and a uniform background cancels any charge. Its O are matched to the perfect film's by the least movement, which also names any vacant site, and a distance from the defect is from the nearest of that site and its H. r²SCAN and LAK are meta-GGAs, and HSE06 is a screened hybrid. A hyperfine coupling, as ESR or ENDOR sees it, is between the cell's one unpaired electron and a nucleus, with the atoms at rest, scalar relativity and no spin–orbit coupling. It has an isotropic (Fermi contact) part and a dipolar one, and its principal values include both. The core's polarisation is included for O, and left out for the metals. The nuclear g-factors are 5.586 for ¹H, −0.758 for ¹⁷O, 1.231 for ¹¹⁵In, 1.344 for ⁶⁹Ga and 0.350 for ⁶⁷Zn, from PySCF's table. An atom's spin is that within its own sphere, so the atoms' spins add up to less than one, and H's small sphere holds only about 37% of a neutral H atom's. The spread is the share of the atoms over which the spin lies, by the participation ratio of their spins' sizes. The pattern's standard deviation is that in field of all the ESR lines together, resolved splittings included, from the couplings of all the cell's In, Ga and H, taken as those isotopes, over all directions, at a g of 2 and in a much greater field. It isn't one line's width, and where one nucleus gives most of it, ESR may see separate lines. In, Ga and Zn count as bonded to O within 2.65, 2.35 and 2.5 Å, and to H within 2.45, 2.2 and 2.25, and H to O within 1.3. Such a form is almost never the stable one, and many sites have none. Of about 2,100, 99% lay over the mean of the two neighbouring charges in HSE06, and a neutral H atom by 1.7 to 3.2 eV. In eight small radicals in r²SCAN, each element's largest principal values were on average within 3% of those of PySCF with all electrons. In another, whose spin lies in a p orbital of O, r²SCAN's isotropic part there was 50% too large, and HSE06's 4%. At a Zn with spin in its d shell, the core's term that is left out can exceed the isotropic coupling. In six defects' cells in r²SCAN, four k-points moved the largest isotropic coupling by at most 3%, though in three the gap closed, so a larger cell, which wasn't tried, might not hold the electron so. LAK's and HSE06's values are at r²SCAN's structure, and would differ at their own. No second code has repeated a film. Against the largest principal values at ten nuclei, of interstitial Zn in ZnSe, H in CaF₂, muonium in MgO and the radicals ZnH, GaO and InO, HSE06's median miss was 5%, with eight within 30%, which passes our bars of 15% and three quarters. r²SCAN's was 5%, and LAK's 6%. But the only Ga and In among them, in GaO and InO, were 46 and 68% too small in HSE06, 30 and 44% in r²SCAN, and 10 and 12% in LAK. We found no measured coupling of a vacancy, or in a film."], "members": [{"member": "cell 1, site 108"}, {"member": "cell 8, site 156", "r²SCAN": 115.1, "LAK": 118.2, "HSE06": 116.2}]}, {"quantity": "⁶⁹Ga's isotropic coupling at the metal with the most spin at charge +1 (with one electron trapped on metals), in MHz", "methods_and_checks": ["Plane-wave PAW DFT in VASP 6.6.1, with the potentials In_d, Ga_d_GW, Zn, O and H, at 450 eV, in a periodic amorphous cell of about 72 metal atoms, made self-consistent at the one k-point (¼, ¼, ¼). Each run begins with a rough one in PBEsol, which in a charged cell gives a BRMIX warning, as it starts from neutral atoms. Every run is a single point at a structure that r²SCAN relaxed in our DFT code, in a cell that a learned potential had quenched. A defect's structure is a minimum from a search about one site. It needn't be the lowest there, nor its charge the stable one. The cell has one defect for about 100 O, and a uniform background cancels any charge. Its O are matched to the perfect film's by the least movement, which also names any vacant site, and a distance from the defect is from the nearest of that site and its H. r²SCAN and LAK are meta-GGAs, and HSE06 is a screened hybrid. A hyperfine coupling, as ESR or ENDOR sees it, is between the cell's one unpaired electron and a nucleus, with the atoms at rest, scalar relativity and no spin–orbit coupling. It has an isotropic (Fermi contact) part and a dipolar one, and its principal values include both. The core's polarisation is included for O, and left out for the metals. The nuclear g-factors are 5.586 for ¹H, −0.758 for ¹⁷O, 1.231 for ¹¹⁵In, 1.344 for ⁶⁹Ga and 0.350 for ⁶⁷Zn, from PySCF's table. An atom's spin is that within its own sphere, so the atoms' spins add up to less than one, and H's small sphere holds only about 37% of a neutral H atom's. The spread is the share of the atoms over which the spin lies, by the participation ratio of their spins' sizes. The pattern's standard deviation is that in field of all the ESR lines together, resolved splittings included, from the couplings of all the cell's In, Ga and H, taken as those isotopes, over all directions, at a g of 2 and in a much greater field. It isn't one line's width, and where one nucleus gives most of it, ESR may see separate lines. In, Ga and Zn count as bonded to O within 2.65, 2.35 and 2.5 Å, and to H within 2.45, 2.2 and 2.25, and H to O within 1.3. Such a form is almost never the stable one, and many sites have none. Of about 2,100, 99% lay over the mean of the two neighbouring charges in HSE06, and a neutral H atom by 1.7 to 3.2 eV. In eight small radicals in r²SCAN, each element's largest principal values were on average within 3% of those of PySCF with all electrons. In another, whose spin lies in a p orbital of O, r²SCAN's isotropic part there was 50% too large, and HSE06's 4%. At a Zn with spin in its d shell, the core's term that is left out can exceed the isotropic coupling. In six defects' cells in r²SCAN, four k-points moved the largest isotropic coupling by at most 3%, though in three the gap closed, so a larger cell, which wasn't tried, might not hold the electron so. LAK's and HSE06's values are at r²SCAN's structure, and would differ at their own. No second code has repeated a film. Against the largest principal values at ten nuclei, of interstitial Zn in ZnSe, H in CaF₂, muonium in MgO and the radicals ZnH, GaO and InO, HSE06's median miss was 5%, with eight within 30%, which passes our bars of 15% and three quarters. r²SCAN's was 5%, and LAK's 6%. But the only Ga and In among them, in GaO and InO, were 46 and 68% too small in HSE06, 30 and 44% in r²SCAN, and 10 and 12% in LAK. We found no measured coupling of a vacancy, or in a film."], "members": [{"member": "cell 8, site 156, Ga 50 (3 O)", "r²SCAN": 2867.0, "LAK": 2948.0, "HSE06": 2897.0}]}, {"quantity": "¹H's isotropic coupling at an H that isn't a hydroxyl's at charge +1 (with one electron trapped on metals), in MHz", "methods_and_checks": ["Plane-wave PAW DFT in VASP 6.6.1, with the potentials In_d, Ga_d_GW, Zn, O and H, at 450 eV, in a periodic amorphous cell of about 72 metal atoms, made self-consistent at the one k-point (¼, ¼, ¼). Each run begins with a rough one in PBEsol, which in a charged cell gives a BRMIX warning, as it starts from neutral atoms. Every run is a single point at a structure that r²SCAN relaxed in our DFT code, in a cell that a learned potential had quenched. A defect's structure is a minimum from a search about one site. It needn't be the lowest there, nor its charge the stable one. The cell has one defect for about 100 O, and a uniform background cancels any charge. Its O are matched to the perfect film's by the least movement, which also names any vacant site, and a distance from the defect is from the nearest of that site and its H. r²SCAN and LAK are meta-GGAs, and HSE06 is a screened hybrid. A hyperfine coupling, as ESR or ENDOR sees it, is between the cell's one unpaired electron and a nucleus, with the atoms at rest, scalar relativity and no spin–orbit coupling. It has an isotropic (Fermi contact) part and a dipolar one, and its principal values include both. The core's polarisation is included for O, and left out for the metals. The nuclear g-factors are 5.586 for ¹H, −0.758 for ¹⁷O, 1.231 for ¹¹⁵In, 1.344 for ⁶⁹Ga and 0.350 for ⁶⁷Zn, from PySCF's table. An atom's spin is that within its own sphere, so the atoms' spins add up to less than one, and H's small sphere holds only about 37% of a neutral H atom's. The spread is the share of the atoms over which the spin lies, by the participation ratio of their spins' sizes. The pattern's standard deviation is that in field of all the ESR lines together, resolved splittings included, from the couplings of all the cell's In, Ga and H, taken as those isotopes, over all directions, at a g of 2 and in a much greater field. It isn't one line's width, and where one nucleus gives most of it, ESR may see separate lines. In, Ga and Zn count as bonded to O within 2.65, 2.35 and 2.5 Å, and to H within 2.45, 2.2 and 2.25, and H to O within 1.3. Such a form is almost never the stable one, and many sites have none. Of about 2,100, 99% lay over the mean of the two neighbouring charges in HSE06, and a neutral H atom by 1.7 to 3.2 eV. In eight small radicals in r²SCAN, each element's largest principal values were on average within 3% of those of PySCF with all electrons. In another, whose spin lies in a p orbital of O, r²SCAN's isotropic part there was 50% too large, and HSE06's 4%. At a Zn with spin in its d shell, the core's term that is left out can exceed the isotropic coupling. In six defects' cells in r²SCAN, four k-points moved the largest isotropic coupling by at most 3%, though in three the gap closed, so a larger cell, which wasn't tried, might not hold the electron so. LAK's and HSE06's values are at r²SCAN's structure, and would differ at their own. No second code has repeated a film. Against the largest principal values at ten nuclei, of interstitial Zn in ZnSe, H in CaF₂, muonium in MgO and the radicals ZnH, GaO and InO, HSE06's median miss was 5%, with eight within 30%, which passes our bars of 15% and three quarters. r²SCAN's was 5%, and LAK's 6%. But the only Ga and In among them, in GaO and InO, were 46 and 68% too small in HSE06, 30 and 44% in r²SCAN, and 10 and 12% in LAK. We found no measured coupling of a vacancy, or in a film."], "members": [{"r²SCAN": 5.0, "LAK": 5.0, "HSE06": 2.0}, {"r²SCAN": 22.0, "LAK": 21.0, "HSE06": 18.0}], "agreement": {"all methods": {"on_each_member's_sign": {"agree": 1, "disagree": 0, "too_close_to_tell": 1}, "on_each_pair's_order": {"agree": 1, "disagree": 0}}, "LAK against r²SCAN": {"on_each_member's_sign": {"agree": 1, "disagree": 0, "too_close_to_tell": 1}, "on_each_pair's_order": {"agree": 1, "disagree": 0}, "mean_difference": -0.5, "mean_absolute_difference_as_percent_of_the_mean_size": 3.7, "mean_absolute_difference_in_changes_between_members_as_percent_of_their_mean_size": 5.9}, "HSE06 against r²SCAN": {"on_each_member's_sign": {"agree": 1, "disagree": 0, "too_close_to_tell": 1}, "on_each_pair's_order": {"agree": 1, "disagree": 0}, "mean_difference": -3.5, "mean_absolute_difference_as_percent_of_the_mean_size": 25.9, "mean_absolute_difference_in_changes_between_members_as_percent_of_their_mean_size": 5.9}}}, {"quantity": "¹H's isotropic coupling at a hydroxyl's H at charge +1 (with one electron trapped on metals), in MHz", "methods_and_checks": ["Plane-wave PAW DFT in VASP 6.6.1, with the potentials In_d, Ga_d_GW, Zn, O and H, at 450 eV, in a periodic amorphous cell of about 72 metal atoms, made self-consistent at the one k-point (¼, ¼, ¼). Each run begins with a rough one in PBEsol, which in a charged cell gives a BRMIX warning, as it starts from neutral atoms. Every run is a single point at a structure that r²SCAN relaxed in our DFT code, in a cell that a learned potential had quenched. A defect's structure is a minimum from a search about one site. It needn't be the lowest there, nor its charge the stable one. The cell has one defect for about 100 O, and a uniform background cancels any charge. Its O are matched to the perfect film's by the least movement, which also names any vacant site, and a distance from the defect is from the nearest of that site and its H. r²SCAN and LAK are meta-GGAs, and HSE06 is a screened hybrid. A hyperfine coupling, as ESR or ENDOR sees it, is between the cell's one unpaired electron and a nucleus, with the atoms at rest, scalar relativity and no spin–orbit coupling. It has an isotropic (Fermi contact) part and a dipolar one, and its principal values include both. The core's polarisation is included for O, and left out for the metals. The nuclear g-factors are 5.586 for ¹H, −0.758 for ¹⁷O, 1.231 for ¹¹⁵In, 1.344 for ⁶⁹Ga and 0.350 for ⁶⁷Zn, from PySCF's table. An atom's spin is that within its own sphere, so the atoms' spins add up to less than one, and H's small sphere holds only about 37% of a neutral H atom's. The spread is the share of the atoms over which the spin lies, by the participation ratio of their spins' sizes. The pattern's standard deviation is that in field of all the ESR lines together, resolved splittings included, from the couplings of all the cell's In, Ga and H, taken as those isotopes, over all directions, at a g of 2 and in a much greater field. It isn't one line's width, and where one nucleus gives most of it, ESR may see separate lines. In, Ga and Zn count as bonded to O within 2.65, 2.35 and 2.5 Å, and to H within 2.45, 2.2 and 2.25, and H to O within 1.3. Such a form is almost never the stable one, and many sites have none. Of about 2,100, 99% lay over the mean of the two neighbouring charges in HSE06, and a neutral H atom by 1.7 to 3.2 eV. In eight small radicals in r²SCAN, each element's largest principal values were on average within 3% of those of PySCF with all electrons. In another, whose spin lies in a p orbital of O, r²SCAN's isotropic part there was 50% too large, and HSE06's 4%. At a Zn with spin in its d shell, the core's term that is left out can exceed the isotropic coupling. In six defects' cells in r²SCAN, four k-points moved the largest isotropic coupling by at most 3%, though in three the gap closed, so a larger cell, which wasn't tried, might not hold the electron so. LAK's and HSE06's values are at r²SCAN's structure, and would differ at their own. No second code has repeated a film. Against the largest principal values at ten nuclei, of interstitial Zn in ZnSe, H in CaF₂, muonium in MgO and the radicals ZnH, GaO and InO, HSE06's median miss was 5%, with eight within 30%, which passes our bars of 15% and three quarters. r²SCAN's was 5%, and LAK's 6%. But the only Ga and In among them, in GaO and InO, were 46 and 68% too small in HSE06, 30 and 44% in r²SCAN, and 10 and 12% in LAK. We found no measured coupling of a vacancy, or in a film."], "members": [{"r²SCAN": -4.0, "HSE06": -6.0}, {"r²SCAN": 22.0, "LAK": 23.0, "HSE06": 21.0}]}]}